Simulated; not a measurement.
{"formula": "Nb4MnRu5", "space_group": "C2/m", "property": "plasma frequency and Fermi velocity", "method": {"name": "r²SCAN", "program": "The DFT code and BoltzTraP2 26.3.1", "known_error": "In our tests on 28 metals, its plasma frequencies missed the measured ones by 13% in the median and were mostly too high, most of all in the magnets Fe and FeSn, at 1.7 and 2.6 times the measured."}, "notes": ["BoltzTraP2 interpolated the bands from 1009 irreducible k-points. The sums over the Fermi surface are at 300 K, without spin–orbit coupling. The plasma frequency is Drude's, unscreened. All electrons are taken to have one mean free path λ, which isn't calculated. Correlations that make electrons heavier are left out.", "These are the figures of the magnetic order that is given, and can change much with that order.", "The remaining notes are on the crystal's structure and ground state.", "r²SCAN can give a metal moments that are too large, or that the real one lacks, and can choose the wrong order."], "structure": {"cell": {"a": 14.532, "b": 4.295, "c": 5.349, "beta": 112.72}, "sites": [["Nb", "4i", 0.1979, 0, 0.2668], ["Nb", "4i", 0.4155, 0, 0.1827], ["Mn", "2a", 0, 0, 0], ["Ru", "2c", 0, 0, 0.5], ["Ru", "4i", 0.2025, 0, 0.7889], ["Ru", "4i", 0.3841, 0, 0.636]], "relaxed_in": "r²SCAN", "starting_structure": "a calculated one from the Alexandria database"}, "values": {"plasma_frequency_eV": 3.28, "rms_fermi_velocity_1e5_m_per_s": 3.02, "resistivity_times_mean_free_path_1e-16_ohm_m2": 15.1, "lowest_plasma_frequency_eV": 2.95, "highest_plasma_frequency_eV": 3.77, "resistivity_times_mean_free_path_along_best_axis_1e-16_ohm_m2": 11.7, "resistivity_times_mean_free_path_along_worst_axis_1e-16_ohm_m2": 18.4, "spin_polarisation_of_current_percent": -11}, "ground_state": {"method": "r²SCAN", "program": "dft", "energy_above_hull_meV_per_atom": 95, "magnetic_order": "ferromagnetic"}, "notes_on_the_results": {"notes": ["The plasma frequency is 3.77 eV at 5° from the normal to the ab plane, 3.06 along b and 2.95 at 5° from a, with a root mean square of 3.28.", "The resistivity times λ is 11.7 × 10⁻¹⁶ Ω m² at 10° from c, 17.0 along b and 18.4 at 10° from the normal to the bc plane, with a harmonic mean of 15.1.", "The mean plasma frequency is 2.19 eV for the majority spin and 2.44 eV for the minority spin, which add in squares. In these sums the two spins have 0.30 and 0.39 states per eV and atom, with root-mean-square velocities of 3.04 and 3.00 × 10⁵ m/s. With one relaxation time, the current's spin polarisation is 11%, in favour of the minority spin."]}, "run_times": {"this_property": ["r²SCAN single point with band energies, 6 runs (10 atoms, 576 k-points, spin-polarised): from 27 s (bands at 504 k-points) to 58 s (bands at 320 k-points) on 16 vCPUs (AMD EPYC), summing to 4.0 min.", "BoltzTraP2, band interpolation and Boltzmann transport, 3 runs (10 atoms): from 5 s (14 bands, 137 irreducible k-points) to 10 s (15 bands, 1,009 irreducible k-points) on 4 vCPUs (AMD EPYC), summing to 21 s.", "Together these used 65 vCPU-minutes."]}}